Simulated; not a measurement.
{"formula": "Co3InSnS2", "space_group": "R-3m", "property": "band gap", "method": {"name": "HSE06, without phonons or spin–orbit coupling, but for the values that name the coupling", "program": "dft", "known_error": "In our tests on eight compounds of Cr, Fe, Co or Ni without moments, HSE06's gap was always wider than the measured one, by 0.5 to 2.3 eV, about as much as it lay above plain r²SCAN's."}, "notes": ["The change that spin–orbit coupling makes to the gap is from HSE06 made self-consistent with it.", "Coordinates of k are in the reciprocal axes of the conventional cell.", "The remaining notes are on the crystal's structure and ground state.", "r²SCAN puts the magnetic metals Cr, Fe and Co too low in energy beside many of their compounds, so this crystal's energy above the hull may be too high."], "values": {"band_gap_eV": 0.72, "gap_type": "indirect", "valence_top_at": "zone-boundary point k = (0.5, 0, 0.5)", "conduction_bottom_at": "zone-boundary point k = (0, 0.5, 1)", "least_direct_gap_eV": 0.83, "least_direct_gap_at": "zone-boundary point k = (0, 0, 1.5)", "band_gap_with_spin_orbit_eV": 0.62, "least_direct_gap_with_spin_orbit_eV": 0.68}, "structure": {"cell": {"a": 5.252, "c": 13.527}, "sites": [["Co", "9d", 0.5, 0, 0.5], ["In", "3a", 0, 0, 0], ["Sn", "3b", 0, 0, 0.5], ["S", "6c", 0, 0, 0.279]], "relaxed_in": "r²SCAN", "starting_structure": "a calculated one from the Materials Project"}, "ground_state": {"method": "r²SCAN", "program": "dft", "energy_above_hull_meV_per_atom": 34, "band_gap_eV": 0.25, "band_gap_with_spin_orbit_eV": 0.25, "magnetic_order": "none"}, "run_times": {"this_property": ["HSE06 single point with band energies, 3 runs (7 atoms): from 33 s (5×5×5 k-mesh, bands at 5 k-points) to 52 s (5×5×5 k-mesh, bands at 3 k-points) on 16 vCPUs (AMD EPYC), summing to 2.1 min.", "HSE06 single point (7 atoms, 5×5×5 k-mesh): 22 s on 16 vCPUs (AMD EPYC).", "HSE06+SOC single point with band energies (7 atoms, 50 k-points, bands at 2 k-points): 2.6 min on 16 vCPUs (AMD EPYC).", "Together these used 82 vCPU-minutes."]}}